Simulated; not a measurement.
{"material": "amorphous Co₇₃Zr₁₅B₁₂", "nominal_atomic_percent": {"B": 12.0, "Co": 73.0, "Zr": 15.0}, "how_its_cells_were_made": "The learned potential PET-OMat-S 1.0 cooled 4 melts of about 100 atoms (starting temperature 3300 to 3500 K) at 91 to 96 K/ps, with its pressure corrected to DFT's, to 45% of their starting temperature, and then to 300 K in a few ps. VASP, in r²SCAN at one k-point, with collinear spin from a ferromagnetic start, then relaxed each glass's atoms and volume at 0 K. So fast a quench leaves more disorder than a real glass has, and the composition may really crystallise or unmix.", "cell": "Number 1 of 4. One cell's values scatter about the glass's.", "atoms_in_the_cell": {"B": 12, "Co": 72, "Zr": 15}, "structure": {"method": "A learned potential's quench, relaxed in r²SCAN by VASP.", "cubic_cell_side_angstrom": 10.557, "positions_angstrom": {"B": [[6.46, 9.53, 2.9], [3.92, 0.34, 9.96], [7.51, 10.44, 3.91], [3.93, 0.64, 5.18], [4.25, 9.46, 8.65], [9.13, 1.19, 9.71], [2.24, 7.94, 3.69], [0.87, 9.81, 8.84], [9.76, 4.22, 10.0], [4.94, 5.75, 0.95], [9.26, 2.88, 2.33], [3.85, 2.62, 7.57]], "Co": [[7.85, 8.39, 9.74], [7.43, 3.35, 2.78], [7.02, 6.08, 0.53], [10.04, 10.02, 10.18], [7.27, 1.71, 4.85], [4.94, 0.82, 8.3], [0.03, 9.45, 7.03], [8.06, 2.52, 0.48], [1.93, 6.09, 4.37], [0.18, 7.54, 3.38], [4.77, 10.32, 1.83], [5.61, 4.54, 7.25], [7.36, 2.82, 7.03], [8.64, 10.1, 5.57], [2.3, 1.72, 4.92], [10.25, 8.02, 8.96], [1.81, 7.95, 6.04], [0.14, 10.01, 1.83], [9.39, 7.86, 5.27], [5.52, 1.58, 0.36], [5.58, 6.0, 4.84], [2.32, 8.54, 8.41], [6.05, 3.81, 0.73], [0.93, 3.94, 8.89], [10.25, 5.73, 5.0], [8.4, 8.17, 7.39], [3.47, 5.26, 2.86], [2.79, 2.05, 9.21], [5.47, 7.6, 10.23], [7.36, 4.24, 9.23], [1.89, 6.77, 1.87], [8.8, 4.68, 1.06], [3.61, 8.97, 0.05], [6.95, 8.24, 1.51], [5.72, 4.96, 2.73], [9.08, 5.95, 9.1], [6.66, 1.2, 2.48], [2.39, 3.25, 2.89], [0.62, 5.54, 0.09], [7.14, 1.47, 9.04], [6.47, 3.88, 4.91], [8.65, 10.37, 8.24], [5.23, 3.02, 9.02], [1.6, 6.32, 8.73], [5.57, 10.55, 4.39], [2.26, 9.12, 2.02], [1.89, 0.01, 10.43], [1.31, 8.21, 0.02], [5.84, 9.9, 10.16], [6.79, 0.39, 6.73], [5.02, 1.96, 6.08], [3.23, 6.69, 10.36], [5.17, 5.28, 9.55], [0.41, 2.11, 3.38], [10.41, 6.79, 7.07], [8.74, 8.98, 3.25], [9.05, 1.06, 3.35], [3.28, 9.64, 4.21], [2.17, 0.78, 2.64], [6.24, 9.04, 8.04], [3.82, 7.38, 5.02], [9.19, 2.88, 8.67], [1.76, 2.87, 7.02], [10.11, 4.2, 6.94], [3.25, 4.48, 8.29], [1.63, 5.38, 6.64], [6.83, 6.62, 8.55], [0.41, 1.23, 8.64], [3.26, 1.7, 0.95], [9.0, 3.61, 4.56], [0.96, 3.72, 4.98], [4.45, 9.51, 6.44]], "Zr": [[3.68, 4.26, 5.48], [4.64, 7.71, 2.52], [7.91, 5.52, 6.48], [6.57, 8.36, 5.31], [0.33, 4.8, 2.56], [0.35, 2.14, 0.62], [4.31, 6.97, 7.56], [7.95, 6.18, 3.32], [9.85, 1.66, 6.22], [9.57, 7.48, 1.01], [3.04, 4.16, 0.42], [4.68, 2.32, 3.24], [2.43, 0.31, 7.17], [0.62, 9.92, 4.44], [8.02, 10.48, 0.99]]}}, "density": {"method": "The volume that VASP's r²SCAN gave after the learned potential's quench.", "known_error": "Against 31 measured amorphous metals it was 3% high on average, and its root-mean-square error in a change was 9%.", "g_per_cm3": 8.1}}